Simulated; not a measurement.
{"formula": "Y3AlSe6", "space_group": "Cmc2_1", "property": "dielectric response", "method": {"name": "r²SCAN perturbation theory for the field, and r²SCAN+rVV10 finite displacements for the vibrations, at 0 K", "program": "dft", "known_error": "In our tests against measurements, in r²SCAN, electronic permittivities of main-group and closed-shell compounds were typically 4% too high (65 crystals), and static ones under 20 were 4% off (85, mostly measured at room temperature)."}, "notes": ["The indices and the reflectance, at normal incidence, hold well below the gap and above the vibrations, and the polarisability is by Clausius and Mossotti's relation. A single permittivity is a mean over directions, and the single index and the reflectance follow from the mean electronic permittivity. The principal indices are listed lowest first, and the birefringence is their spread.", "Tensors have x along a and y in the plane of a and b, and a Born tensor is that of the atom at its site's listed position, with a row for each direction of the field. An element's sites are numbered in the structure's order.", "The listed frequencies are harmonic, at Γ and transverse, with each degenerate set given once. Stability away from Γ wasn't calculated.", "The static permittivity is for a cell that keeps its shape, so it leaves out any part from a piezoelectric strain.", "The remaining notes are on the crystal's structure and ground state.", "The gap in r²SCAN+rVV10 is typically 20 to 30% too narrow, by our tests."], "structure": {"cell": {"a": 11.152, "b": 13.795, "c": 6.698}, "sites": [["Y", "4a", 0, 0.0969, 0], ["Y", "8b", 0.183, 0.4014, 0.0986], ["Al", "4a", 0, 0.2973, 0.6368], ["Se", "4a", 0, 0.2813, 0.2836], ["Se", "4a", 0, 0.4585, 0.7785], ["Se", "8b", 0.1633, 0.0344, 0.2978], ["Se", "8b", 0.1668, 0.2321, 0.813]], "relaxed_in": "r²SCAN+rVV10", "starting_structure": "a calculated one from the Alexandria database"}, "values": {"static_permittivity": 12.7, "electronic_permittivity": 6.64, "ionic_permittivity": 6.11, "refractive_index": 2.58, "principal_refractive_indices": [2.546, 2.577, 2.605], "birefringence": 0.059, "reflectance_below_the_gap": 0.194, "electronic_polarisability_Å3_per_formula_unit": 40.1, "static_permittivity_tensor": [[13.6, 0, 0], [0, 12.2, 0], [0, 0, 12.5]], "electronic_permittivity_tensor": [[6.79, 0, 0], [0, 6.48, 0], [0, 0, 6.64]], "born_charges_e": [{"site": "Y1", "mean": 3.58, "tensor": [[3.82, 0, 0], [0, 3.45, -0.29], [0, -0.15, 3.46]]}, {"site": "Y2", "mean": 3.8, "tensor": [[4.12, 0.31, 0.2], [0.1, 3.64, -0.06], [0.07, -0.03, 3.64]]}, {"site": "Al", "mean": 2.47, "tensor": [[2.14, 0, 0], [0, 2.18, -0.22], [0, 0.02, 3.08]]}, {"site": "Se1", "mean": -2.25, "tensor": [[-1.95, 0, 0], [0, -1.98, 0.03], [0, 0.17, -2.8]]}, {"site": "Se2", "mean": -2.27, "tensor": [[-2.35, 0, 0], [0, -2.36, 0.38], [0, 0.38, -2.11]]}, {"site": "Se3", "mean": -2.43, "tensor": [[-2.77, -0.08, -0.55], [0.03, -1.91, -0.12], [-0.23, -0.1, -2.59]]}, {"site": "Se4", "mean": -2.14, "tensor": [[-2.18, 0.34, 0.11], [0.46, -2.37, -0.27], [0.28, -0.23, -1.86]]}], "infrared_active_frequencies_cm-1": [64, 71, 73, 81, 83, 88, 94, 96, 100, 104, 108, 114, 118, 119, 120, 126, 135, 146, 150, 150, 157, 157, 158, 158, 162, 167, 167, 174, 174, 176, 182, 192, 193, 199, 206, 210, 210, 225, 228, 328, 340, 347, 379, 390], "permittivity_that_each_adds": [0.02, 0.03, 0.01, 0.02, 0.02, 0.09, 0.04, 0.07, 0.07, 0.13, 0.07, 0.04, 0.29, 0.09, 0.05, 0.0, 0.0, 0.09, 0.21, 0.27, 0.53, 0.26, 0.14, 0.31, 0.01, 0.07, 0.45, 0.47, 0.06, 0.1, 0.02, 0.64, 0.42, 0.15, 0.16, 0.02, 0.0, 0.0, 0.21, 0.15, 0.0, 0.14, 0.18, 0.0], "other_optical_frequencies_cm-1": [70, 75, 85, 96, 114, 123, 136, 143, 154, 171, 177, 215, 357], "highest_polar_longitudinal_frequency_cm-1": 397}, "ground_state": {"method": "r²SCAN+rVV10", "program": "dft", "energy_above_hull_meV_per_atom": 2, "magnetic_order": "none"}, "notes_on_the_results": {"notes": ["Of the 6.11 that the ions add to the mean permittivity, 0.64 comes from the vibration at 192 cm⁻¹ (kinetic energy 61% Y and 38% Se) and 0.53 from that at 157 cm⁻¹ (51% Se and 49% Y). The lowest vibration that adds 0.1 or more is at 104 cm⁻¹ (65% Se and 29% Y), and adds 0.13. The polar vibrations' mean frequency, weighted by what each adds and taken over inverse squares, is 157 cm⁻¹. That leaves out those under 88 cm⁻¹, which together add only 0.10.", "The lowest optical vibration's kinetic energy is 66% Se and 34% Y, and the highest one's 85% Al and 13% Se."]}, "run_times": {"this_property": ["r²SCAN+rVV10 finite-difference Γ-point phonons with their ground state (20 atoms, 32 k-points): 5.3 min on 16 vCPUs (Intel Xeon).", "r²SCAN DFPT permittivity and Born charges with their ground state (20 atoms, 32 k-points, 150-point k-mesh for the density and further k-points of its own for the field's response): 9 s on one H100 GPU.", "Together these used 85 vCPU-minutes and 9 s of an H100."]}}